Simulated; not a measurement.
{"formula": "Ti2NbAuN", "space_group": "P4/mmm", "property": "Bader charges", "method": {"name": "r²SCAN, with Bader's analysis of the density", "program": "our DFT code", "known_error": "In our tests on over 100 crystals, our DFT code's and VASP's mean charges of an element differed by 0.01 e in the median, and by about 0.3 e at most, in perchlorates, where our DFT code's match a calculation with all the electrons."}, "notes": ["A Bader charge is not an oxidation state: in a salt it's usually smaller, and in an alloy it also counts how the atoms share the space.", "Our own script averages the atoms' charges, and gives any maximum of the density on a bond between two like atoms of a non-metal or metalloid to those atoms.", "Electrons between the atoms, as in an electride, count as an atom's unless the density has a maximum there.", "The values leave out spin–orbit coupling.", "The remaining notes are on the crystal's structure and ground state.", "r²SCAN can give a metal moments that are too large, or that the real one lacks, and can choose the wrong order."], "caution": "The crystal's structure or ground state is in some doubt; see the notes after the results.", "values": {"mean_charges_e": {"Ti": 1.41, "Nb": 1.22, "Au": -2.08, "N": -1.97}, "mean_basin_volumes_Å3": {"Ti": 10.3, "Nb": 14.3, "Au": 26.6, "N": 10.7}}, "structure": {"cell": {"a": 4.123, "c": 4.248}, "sites": [["Ti", "2e", 0, 0.5, 0.5], ["Nb", "1a", 0, 0, 0], ["Au", "1c", 0.5, 0.5, 0], ["N", "1b", 0, 0, 0.5]], "relaxed_in": "r²SCAN", "starting_structure": "a calculated one from the Alexandria database"}, "ground_state": {"method": "r²SCAN", "program": "our DFT code", "energy_above_hull_meV_per_atom": 62, "magnetic_order": "ferrimagnetic", "kind_of_order_is_decided_in_this_method": false}, "notes_on_the_results": {"notes": ["The remaining notes are on the crystal's structure and ground state.", "The magnetic order is undecided, since the lowest states are too close to rank with confidence."]}, "run_times": {"this_property": ["Our DFT code, r²SCAN single point with Bader charges (10 atoms, 576 k-points, spin-polarised): 81 s on 4 vCPUs (AMD EPYC)."]}}